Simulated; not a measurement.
{"material": "amorphous Hf₅₂Si₃₂La₁₆ oxide", "nominal_atomic_percent": {"Hf": 17.81, "La": 5.48, "O": 65.75, "Si": 10.96}, "how_its_cells_were_made": "The learned potential PET-MAD-S 1.6 cooled 6 melts of about 101 atoms (starting temperature 4200 to 4400 K) at 92 to 98 K/ps, with its pressure corrected to DFT's, to 45% of their starting temperature, and then to 300 K in a few ps. VASP, in r²SCAN+rVV10 without spin, then relaxed each glass's atoms and volume at 0 K. Springs kept the hot anions from pairing. So fast a quench leaves more disorder than a real glass has, and the composition may really crystallise or unmix.", "cell": "Number 3 of 6. One cell's values scatter about the glass's.", "atoms_in_the_cell": {"Hf": 18, "La": 4, "O": 64, "Si": 11}, "structure": {"method": "A learned potential's quench, last relaxed in r²SCAN+rVV10 by our DFT code.", "cubic_cell_side_angstrom": 10.829, "positions_angstrom": {"Hf": [[4.87, 9.96, 1.56], [9.75, 10.5, 5.82], [2.99, 1.78, 1.97], [10.22, 0.71, 2.86], [8.53, 6.56, 9.3], [8.12, 9.59, 1.62], [7.01, 0.48, 4.48], [8.51, 3.36, 9.82], [3.05, 10.07, 9.52], [5.23, 6.29, 5.3], [6.91, 1.65, 1.23], [1.63, 5.62, 9.06], [0.05, 0.56, 9.11], [3.19, 2.59, 9.28], [6.26, 0.25, 9.11], [3.88, 5.27, 1.92], [5.21, 5.47, 9.13], [7.34, 4.2, 3.03]], "La": [[0.4, 4.33, 1.27], [9.11, 6.81, 4.8], [2.05, 5.65, 4.73], [1.81, 1.7, 6.14]], "O": [[3.01, 10.59, 0.82], [5.53, 4.25, 2.28], [4.37, 0.77, 9.51], [4.89, 1.25, 1.62], [1.09, 10.03, 10.34], [0.6, 3.52, 5.45], [5.95, 7.85, 6.28], [6.97, 9.39, 8.39], [5.45, 5.03, 7.15], [6.39, 7.22, 9.61], [4.02, 2.59, 7.23], [2.83, 9.98, 5.71], [7.85, 9.54, 5.9], [3.06, 1.14, 4.04], [9.79, 5.07, 10.07], [6.39, 3.0, 5.89], [8.49, 1.45, 5.63], [1.8, 3.8, 8.37], [10.46, 8.58, 6.26], [4.11, 4.35, 5.24], [10.41, 9.82, 1.6], [7.1, 2.15, 3.3], [0.53, 7.63, 3.96], [6.82, 1.12, 7.47], [7.08, 1.9, 9.99], [6.21, 8.25, 1.41], [6.88, 5.84, 4.35], [10.31, 2.73, 3.06], [2.05, 5.26, 0.04], [10.79, 6.94, 8.46], [8.85, 10.42, 3.83], [10.02, 9.55, 8.62], [3.24, 7.35, 6.05], [8.66, 0.73, 1.47], [1.7, 8.82, 7.85], [4.08, 9.34, 7.93], [10.1, 2.07, 10.05], [7.92, 3.38, 1.06], [10.8, 5.16, 3.67], [1.22, 0.7, 1.99], [8.77, 4.15, 4.73], [10.61, 0.87, 7.18], [4.42, 8.84, 10.59], [4.72, 6.27, 0.34], [3.39, 6.27, 8.65], [2.68, 3.69, 2.52], [7.31, 5.0, 9.33], [8.59, 7.67, 0.22], [2.03, 6.17, 2.43], [5.21, 0.14, 5.17], [2.0, 0.87, 8.57], [4.2, 6.33, 3.58], [8.62, 5.51, 2.09], [8.66, 7.96, 2.77], [3.99, 9.58, 3.28], [1.82, 8.65, 1.75], [6.59, 10.39, 2.74], [8.23, 7.29, 7.39], [6.68, 10.48, 0.25], [8.5, 3.16, 7.77], [2.29, 2.43, 0.2], [10.71, 6.87, 1.41], [4.65, 3.78, 9.86], [0.31, 0.43, 4.65]], "Si": [[9.1, 6.94, 1.59], [5.52, 7.66, 0.07], [7.64, 2.31, 6.75], [1.25, 10.06, 1.16], [0.06, 8.45, 7.82], [1.03, 7.45, 2.45], [4.95, 3.61, 6.41], [10.28, 3.77, 4.33], [3.06, 8.76, 6.82], [7.19, 8.56, 7.04], [3.8, 10.58, 4.51]]}}, "density": {"method": "The volume that VASP's r²SCAN+rVV10 gave after the learned potential's quench.", "known_error": "It was 4% from the measured density (root mean square) in 45 oxide glasses and dense films.", "g_per_cm3": 6.67}, "thermal_conductivity": {"method": "Calculated by the harmonic theory of Allen and Feldman, in r²SCAN+rVV10 without spin, by our plane-wave PAW DFT code. That relaxed the cell's atoms again at its volume, to 0.003 eV/Å, and found its force constants by perturbation theory, at 500 eV and Γ. They were interpolated to 4×4×4 wavevectors, with the long-ranged forces of the Born charges. A mode's diffusivity sums its couplings to the others by the heat flux, and we gave that sum's delta function a Gaussian's standard deviation of 1.3 meV, which is four spacings of the lower half of the modes. The modes have Bose–Einstein statistics, and the structure is frozen at every temperature. Anharmonicity, the long free paths of sound waves, any electrons' heat and a film's interfaces are left out.", "known_error": "It usually reads low, and it failed its check on films. For about 55 bulk oxide glasses at room temperature, it gave a median 0.8 of the measured value, and 0.65 to 1.1 for eight in ten. About a quarter of those were measured as diffusivities, which we multiplied by our own heat capacities. For 19 oxide and nitride films the median was 0.8 too, but that range was 0.5 to 1.6, and it predicted the changes between one laboratory's films no better than assuming none. In–Zn and In–Ga–Zn oxides read 0.45 to 0.75, and no oxide of Hf or Zr could be checked. Other temperatures are nearly unchecked, and the cold values can be much lower still, as Si₃N₄'s was at 100 K.", "at_300_k_w_per_m_k": 0.64, "along_x_y_and_z_at_300_k_w_per_m_k": [0.709, 0.625, 0.585], "by_temperature_w_per_m_k": {"100 K": 0.331, "150 K": 0.445, "200 K": 0.531, "250 K": 0.594, "300 K": 0.64, "400 K": 0.701, "500 K": 0.737, "600 K": 0.759}}, "dielectric_response": {"method": "Perturbation theory in r²SCAN+rVV10 by our DFT code, on a shifted 2×2×2 mesh, with the ions' part from the harmonic modes at Γ. One soft mode can dominate that part in a cell.", "known_error": "These weren't themselves checked against measurements. In 356 oxide cells both constants were a median 2% above those of a method in VASP, whose static constant erred by about 25% against measured oxides. That one was 1.6 to 1.8 times too high for five of nine films with much La or Zr, and only 0.4 to 0.6 of the four highest measured constants, those of Nb₂O₅, SrTa₂O₆, LaLuO₃ and a bismuth borate.", "electronic_dielectric_constant": 3.59, "static_dielectric_constant": 13.6, "mean_born_charges_e": {"Hf": 4.7, "La": 4.16, "O": -2.18, "Si": 3.46}}, "run_times": ["r²SCAN+rVV10 relaxation, perturbation theory with a field and Allen–Feldman sums in our DFT code (97 atoms): 760 s on 16 vCPUs (AMD EPYC)."]}